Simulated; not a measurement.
{"formula": "BaCo2As2", "space_group": "I4/mmm", "property": "phonon-limited electrical resistivity", "method": {"name": "An attempt at harmonic phonons and their coupling to each spin's electrons by linear response in PBEsol, without spin–orbit coupling, and then at the Boltzmann equation with the spins held as they came out, whose result our own script scales to the converged plasma energies", "program": "dft"}, "notes": ["Magnons and disorder of the spins are left out. They add to the resistivity and mix the two spins' currents, the more so the nearer the ordering temperature is, which isn't calculated here.", "These numbers are for spins that are held in order, which can itself make directions differ. If the real crystal orders only below 300 K, or not at all, then at 300 K its current isn't polarised, and any disordered moments may scatter more than the phonons do.", "It's in PBEsol since we don't run r²SCAN's linear response on magnets.", "The remaining notes are on the crystal's structure and ground state.", "r²SCAN can give a metal moments that are too large, or that the real one lacks, and can choose the wrong order."], "caution": "Some of these results are doubtful; see the notes after them.", "values": {"resistivity_300K_microohm_cm": null}, "structure": {"cell": {"a": 3.955, "c": 12.639}, "sites": [["Ba", "2a", 0, 0, 0], ["Co", "4d", 0, 0.5, 0.25], ["As", "4e", 0, 0, 0.3467]], "relaxed_in": "r²SCAN", "starting_structure": "a calculated one from the Materials Project"}, "measured": ["The measured resistivity is 70 μΩ cm, in the basal plane, at room temperature, by electrical transport measurements, on a single crystal (Sefat et al., Physical Review B, 2009).", "A measured resistivity includes scattering by defects, and in a magnet by spins."], "ground_state": {"method": "r²SCAN", "program": "dft", "energy_above_hull_meV_per_atom": 0, "magnetic_order": "antiferromagnetic"}, "notes_on_the_results": {"notes": ["No value is given. PBEsol loses or turns 80% of its moments, so the response would be of another state than the ground state's. Either state may be the real one.", "Its moments change by 52% with the smearing and k-points of the linear response, so they are too fragile for it. The run's numbers follow all the same. They may be far off.", "The DFT code relaxed the crystal again in PBEsol, starting from the ground state's magnetic order, where its volume is 5.4% smaller and its cell's proportions change by 4%. The moments within its atoms' spheres are 80% below the ground state's. Linear response gave its harmonic phonons and their coupling to each spin's electrons, on a mesh that stands for a supercell 13 Å wide.", "With the spins held as they came out, the Boltzmann equation gives a perfect crystal 51.2 μΩ cm from phonons at 300 K, as the inverse of its mean conductivity. Its principal values are 45.1, 52.9 and 57.2. The mean free path, weighted by the current, is 3.30 nm.", "Carriers, in PBEsol: those of each spin have a plasma energy of 2.55 eV and 0.50 states per eV per atom, with λ = 0.92 and λ_tr = 0.63. λ_tr counts each collision by how much it turns the current.", "The two spins conduct alike along every direction, so the current isn't polarised.", "By Drude's formula, the resistivity is scaled from the plasma energies on the Fermi surface's mesh to the converged ones. On half as many points along each axis of that mesh, it differs by up to 4%. For any spin that carries much of the current, the full mesh's density of states is within 3% of the converged one. The phonons' own mesh wasn't refined. The phonons were calculated directly at none of the wavevectors that would double the magnetic cell, so an instability there could be missed.", "The remaining notes are on the crystal's structure and ground state.", "In its magnetic order, a distortion strains the crystal by up to 1.5%, which is averaged out in the structure that is given."], "on_the_method": {"known_error": "It leaves out magnons and disorder of the spins, and in our tests it gave 0.24 to 0.79 times the measured resistivities of seven magnets that are ordered at 300 K, and Fe's current a polarisation of 21%, against 77% measured in a film (arXiv:2412.20531). Those runs had passed the checks that this one failed."}}, "run_times": {"this_property": ["PBEsol single point, 2 runs (10 atoms, spin-polarised): 5 s (48 k-points) and 28 s (480 k-points) on 4 vCPUs (Intel Xeon).", "PBEsol relaxation (10 atoms, 200 k-points, spin-polarised, 7 steps): 7 s on 16 vCPUs (AMD EPYC).", "PBEsol DFPT electron–phonon coupling with its ground state and Boltzmann resistivity (10 atoms, 405 k-points, 15-point q-mesh, 7,680-point fine k- and q-mesh, spin-polarised): 2.3 h on 60 vCPUs (Intel Xeon).", "Together these used 140 vCPU-hours."]}}